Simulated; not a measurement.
{"formula": "Cu2ZrTeSeS", "space_group": "C2/m", "property": "effective masses", "method": {"name": "r²SCAN without spin–orbit coupling or phonons, as the bare bands' conductivity masses, averaged over each edge's carriers at 300 K", "program": "The DFT code and BoltzTraP2 26.3.1"}, "notes": ["A carrier's mass is the harmonic mean over directions.", "The distance to the next band is the least at one k-point, among the states within 0.1 eV of the edge.", "Coordinates of k are in the reciprocal axes of the conventional cell.", "The remaining notes are on the crystal's structure and ground state.", "r²SCAN puts Cu's and Ag's filled d levels too high, so such a compound's gap is typically 0.6 to 1.1 eV too narrow, and can close."], "caution": "Some of these results are doubtful; see the notes after them.", "structure": {"cell": {"a": 19.241, "b": 3.913, "c": 6.917, "beta": 96.8}, "sites": [["Cu", "4i", 0.0418, 0, 0.1625], ["Cu", "4i", 0.2861, 0, 0.5693], ["Zr", "4i", 0.3543, 0, 0.9557], ["Te", "4i", 0.4197, 0, 0.6145], ["Se", "4i", 0.2467, 0, 0.2179], ["S", "4i", 0.0841, 0, 0.8671]], "relaxed_in": "r²SCAN", "starting_structure": "a calculated one from the Open Quantum Materials Database"}, "values": {"electron_mass_mₑ": 0.89, "electron_masses_by_direction_mₑ": {"along b": 0.44, "at 12° from the normal to the bc plane": 1.2, "at 12° from c": 3.8}, "electron_density_of_states_mass_mₑ": 1.3, "effective_density_of_conduction_states_at_300_K_per_cm3": 3.7e+19, "conduction_bottom_at": "zone-boundary point k = (0, 0, 0.5)", "distance_to_the_next_conduction_band_eV": 0.46, "hole_mass_mₑ": 0.64, "hole_masses_by_direction_mₑ": {"along b": 0.26, "at 22° from [10−1]": 1.7, "at 29° from [101]": 3.3}, "hole_density_of_states_mass_mₑ": 1.0, "effective_density_of_valence_states_at_300_K_per_cm3": 2.6e+19, "valence_top_at": "zone-boundary point k = (1, 0, 0)", "distance_to_the_next_valence_band_eV": 0.22}, "ground_state": {"method": "r²SCAN", "program": "dft", "energy_above_hull_meV_per_atom": 45, "magnetic_order": "none"}, "notes_on_the_results": {"notes": ["The gap of these bands, 0.29 eV, is well under HSE06's with spin–orbit coupling, 0.72, so a light band's mass is probably too light."], "on_the_method": {"known_error": "These bands' gap is far from HSE06's, which our tests don't cover, and a light band's mass can then be off by a factor of two or more."}}, "run_times": {"this_property": ["r²SCAN single point with band energies, 6 runs (12 atoms, 135 k-points): from 7 s (bands at 64 k-points) to 43 s (bands at 320 k-points) on 16 vCPUs, summing to 1.7 min.", "BoltzTraP2, band interpolation and Boltzmann transport (12 atoms, 5 bands, 582 irreducible k-points): 29 s on 4 vCPUs (AMD EPYC).", "Together these used 29 vCPU-minutes."]}}